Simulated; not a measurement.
{"formula": "Tl5BiS4", "space_group": "C2/m", "property": "Bader charges", "method": {"name": "r²SCAN+rVV10, with Bader's analysis of the density", "program": "our DFT code", "known_error": "In our tests on over 100 crystals, our DFT code's and VASP's mean charges of an element differed by 0.01 e in the median, and by about 0.3 e at most, in perchlorates, where our DFT code's match a calculation with all the electrons."}, "notes": ["Sites are numbered by element in the order of the structure's list, and are given only where an element's atoms differ by 0.05 e or more.", "A Bader charge is not an oxidation state: in a salt it's usually smaller, and in an alloy it also counts how the atoms share the space.", "Our own script averages the atoms' charges, and gives any maximum of the density on a bond between two like atoms of a non-metal or metalloid to those atoms.", "The values leave out spin–orbit coupling.", "The remaining notes are on the crystal's structure and ground state.", "Without spin–orbit coupling, the gap in r²SCAN+rVV10 of a compound of Pb, Bi or Po can be far wider than the real one, as it is in PbTe and Bi₂Te₃.", "With spin–orbit coupling a gap in r²SCAN+rVV10 is usually too narrow, so it needn't be nearer the real one than the gap without."], "values": {"mean_charges_e": {"Tl": 0.51, "Bi": 1.36, "S": -0.98}, "charges_of_unlike_sites_e": {"Tl1": 0.57, "Tl2": 0.48, "Tl3": 0.5}, "mean_basin_volumes_Å3": {"Tl": 30.6, "Bi": 21.8, "S": 27.4}}, "structure": {"cell": {"a": 17.992, "b": 4.122, "c": 8.269, "beta": 111.9}, "sites": [["Tl", "2a", 0, 0, 0], ["Tl", "4i", 0.3014, 0, 0.1897], ["Tl", "4i", 0.3459, 0, 0.7121], ["Bi", "2c", 0, 0, 0.5], ["S", "4i", 0.1619, 0, 0.5354], ["S", "4i", 0.4664, 0, 0.2477]], "relaxed_in": "r²SCAN+rVV10", "starting_structure": "a calculated one from the Alexandria database"}, "ground_state": {"method": "r²SCAN+rVV10", "program": "our DFT code", "energy_above_hull_meV_per_atom": 22, "magnetic_order": "none"}, "run_times": {"this_property": ["Our DFT code, r²SCAN+rVV10 single point with Bader charges (10 atoms, 135 k-points): 7 s on 16 vCPUs (AMD EPYC)."]}}